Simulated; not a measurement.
{"formula": "La4NiBi2", "space_group": "I4/mmm", "property": "electric field gradients and quadrupole couplings", "method": {"name": "r²SCAN+rVV10", "program": "our DFT code", "known_error": "In our tests on 74 crystals, 83 quadrupole couplings of various elements lay typically 10% from the measured ones, and within 25% four times in five, though small ones can be far off."}, "notes": ["The gradients are for atoms at rest. Vzz is the tensor's principal value of largest size. A coupling is the size of eQVzz/h, for the isotope's tabulated quadrupole moment Q (Stone, IAEA, INDC(NDS)-0833, 2021, and for Bi arXiv:2503.19488). A site's number counts its element's sites in the structure's order. The gradients are calculated with harder PAW data than usual, which can change the gradients at elements other than Bi by about a tenth.", "Spin–orbit coupling is left out, which can move the gradients at and beside Bi. In our tests it moved some heavy elements' by next to nothing, and Bi's in Bi₂Se₃ by over half.", "The gradient at Ni is less sure than the known error says. In our repeats of gradients over 0.3 × 10²¹ V/m² that passed our other checks, our DFT code's and VASP's sizes differed by over a quarter at 17 of 48 sites of Ni and 12 of 44 of Ir, against 4% of all others."], "caution": "Some of these results are doubtful; see the notes after them.", "structure": {"cell": {"a": 5.061, "c": 17.795}, "sites": [["La", "4c", 0, 0.5, 0], ["La", "4e", 0, 0, 0.1723], ["Ni", "2a", 0, 0, 0], ["Bi", "4e", 0, 0, 0.3602]], "relaxed_in": "r²SCAN+rVV10", "starting_structure": "a calculated one from the Alexandria database"}, "values": {"sites": {"La1": {"Vzz_1e21_V_per_m2": 15.7, "asymmetry": 0.88, "isotope": "139La", "quadrupole_coupling_size_MHz": 78.2, "highest_NQR_line_MHz": 15.4}, "La2": {"Vzz_1e21_V_per_m2": -13.7, "asymmetry": 0.0, "isotope": "139La", "quadrupole_coupling_size_MHz": 68.0, "highest_NQR_line_MHz": 14.6}, "Ni": {"Vzz_1e21_V_per_m2": -16.2, "asymmetry": 0.0, "isotope": "61Ni", "quadrupole_coupling_size_MHz": 63.3, "highest_NQR_line_MHz": 31.6}, "Bi": {"Vzz_1e21_V_per_m2": -9.09, "asymmetry": 0.0, "Vzz_axis": "along c (towards a neighbouring La)", "isotope": "209Bi", "quadrupole_coupling_size_MHz": 92.7, "highest_NQR_line_MHz": 15.5}}}, "ground_state": {"method": "r²SCAN+rVV10", "program": "our DFT code", "energy_above_hull_meV_per_atom": 68, "magnetic_order": "none"}, "notes_on_the_results": {"notes": ["By Löwdin's projections, Bi's p orbital along the axis of Vzz holds 1.29 electrons, and the two across it 1.29 each on average. These counts move charge from anions to cations, so they compare only between sites with like neighbours, and to about 0.03 electron. In our tests an imbalance of under 0.2 electron followed the gradient poorly.", "At La1, La2 and Ni, a coarser mesh of k-points may change the gradient by up to a quarter, or by 0.04 × 10²¹ V/m² where it is small.", "Where the asymmetry is near 1, Vzz's sign and axis say little."]}, "run_times": {"this_property": ["Our DFT code, r²SCAN+rVV10 single point with electric field gradients, 2 runs (7 atoms, 800 eV cutoff): 41 s (972 k-points) and 57 s (1,728 k-points) on 16 vCPUs.", "Our DFT code, r²SCAN+rVV10 single point (7 atoms, 392 k-points): 30 s on 4 vCPUs (AMD EPYC).", "Together these used 28 vCPU-minutes."]}}